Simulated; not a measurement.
{"series": "CH3F*, on the clean faces of conductors", "what_changes": "the face", "about": "These values are gathered from the members' own records, and the series may have further members that aren't given here. A pair of members is compared in the methods that have both. The methods disagree on it if two put it in opposite orders, each by more than any stated margin, and it's otherwise too close to tell if one is within that margin. Signs are counted likewise. A percentage is null where the mean size is within the margin. Agreement between methods doesn't show that they're right.", "quantities": [{"quantity": "the energy of CH3F(g) → CH3F*, in eV", "methods_and_checks": ["Plane-wave PAW DFT. rev-vdW-DF2 made the structures and vibrations, from starts that learned potentials proposed, and r²SCAN+rVV10, optB88-vdW and RPBE are single points on those structures. optB88-vdW is close kin to rev-vdW-DF2, so their agreement shows little, and RPBE has no dispersion, so it binds large fragments too weakly. A star marks what is adsorbed. Each fragment is alone in its cell on a clean face, where a film that grows is crowded and rough. Energies are electronic, with no zero-point energy unless they say so. Against 9 binding energies of H, O and small molecules on Ru, Rh and Ir, derived from measurements, the mean absolute error was 0.33 eV (29% of the mean size) in rev-vdW-DF2, 0.49 (43%) in r²SCAN+rVV10, 0.33 (29%) in optB88-vdW and 0.29 (25%) in RPBE. In rev-vdW-DF2, all of them were too strong. RPBE's error is mostly that of NH₃ and two alkanes, which it binds too weakly or not at all. In rev-vdW-DF2, 7 differences between them of over 0.2 eV (0.61 on average) were 25% off, and 100% had the right sign. So rev-vdW-DF2 missed our pass mark (0.2 eV and 25%, with differences under 50% off and 85% right in sign). Trends between faces are barely tested. No measured case had a halogen, a precursor or a large ligand, or was on Mo or a compound."], "members": [{"member": "Al₃Ta(110)", "rev-vdW-DF2": -0.27, "r²SCAN+rVV10": -0.33, "optB88-vdW": -0.31, "RPBE": 0.06}, {"member": "Al₃Ti(110)", "rev-vdW-DF2": -0.24, "r²SCAN+rVV10": -0.28, "optB88-vdW": -0.28, "RPBE": 0.07}, {"member": "C49-TiSi₂(021)", "rev-vdW-DF2": -0.19, "r²SCAN+rVV10": -0.2, "optB88-vdW": -0.24, "RPBE": 0.05}, {"member": "C54-TiSi₂(111)", "rev-vdW-DF2": -0.19, "r²SCAN+rVV10": -0.2, "optB88-vdW": -0.23, "RPBE": 0.06}, {"member": "C54-TiSi₂(131)", "rev-vdW-DF2": -0.8, "r²SCAN+rVV10": -0.92, "optB88-vdW": -0.86, "RPBE": -0.35}, {"member": "Co(0001)", "rev-vdW-DF2": -0.22, "r²SCAN+rVV10": -0.32, "optB88-vdW": -0.27, "RPBE": 0.13}, {"member": "CoAl(110)", "rev-vdW-DF2": -0.22, "r²SCAN+rVV10": -0.24, "optB88-vdW": -0.27, "RPBE": 0.1}, {"member": "CoSi(100)", "rev-vdW-DF2": -0.36, "r²SCAN+rVV10": -0.49, "optB88-vdW": -0.4, "RPBE": 0.06}, {"member": "CoSi₂(110)", "rev-vdW-DF2": -0.27, "r²SCAN+rVV10": -0.37, "optB88-vdW": -0.32, "RPBE": 0.07}, {"member": "CoSi₂(111)", "rev-vdW-DF2": -0.19, "r²SCAN+rVV10": -0.2, "optB88-vdW": -0.23, "RPBE": 0.07}, {"member": "CsCl-type RuSi(110)", "rev-vdW-DF2": -0.21, "r²SCAN+rVV10": -0.31, "optB88-vdW": -0.26, "RPBE": 0.13}, {"member": "Cu(111)", "rev-vdW-DF2": -0.18, "r²SCAN+rVV10": -0.28, "optB88-vdW": -0.23, "RPBE": 0.12}, {"member": "D0₂₃-ZrAl₃(110)", "rev-vdW-DF2": -0.29, "r²SCAN+rVV10": -0.34, "optB88-vdW": -0.33, "RPBE": 0.04}, {"member": "HfN(100)", "rev-vdW-DF2": -0.48, "r²SCAN+rVV10": -0.61, "optB88-vdW": -0.54, "RPBE": -0.01}, {"member": "HfSi(210)", "rev-vdW-DF2": -0.61, "r²SCAN+rVV10": -0.73, "optB88-vdW": -0.66, "RPBE": -0.17}, {"member": "Ir(100)", "rev-vdW-DF2": -0.23, "r²SCAN+rVV10": -0.34, "optB88-vdW": -0.29, "RPBE": 0.13}, {"member": "Ir(111)", "rev-vdW-DF2": -0.23, "r²SCAN+rVV10": -0.34, "optB88-vdW": -0.28, "RPBE": 0.15}, {"member": "Ir(211)", "rev-vdW-DF2": -0.34, "r²SCAN+rVV10": -0.49, "optB88-vdW": -0.39, "RPBE": 0.09}, {"member": "IrAl(110)", "rev-vdW-DF2": -0.3, "r²SCAN+rVV10": -0.37, "optB88-vdW": -0.35, "RPBE": 0.1}, {"member": "IrSi(011)", "rev-vdW-DF2": -0.34, "r²SCAN+rVV10": -0.45, "optB88-vdW": -0.35, "RPBE": 0.09}, {"member": "MnP-type RhSi(011)", "rev-vdW-DF2": -0.3, "r²SCAN+rVV10": -0.36, "optB88-vdW": -0.34, "RPBE": 0.09}, {"member": "Mo(110)", "rev-vdW-DF2": -0.34, "r²SCAN+rVV10": -0.45, "optB88-vdW": -0.38, "RPBE": 0.08}, {"member": "Mo(111)", "rev-vdW-DF2": -0.4, "r²SCAN+rVV10": -0.52, "optB88-vdW": -0.44, "RPBE": -0.03}, {"member": "Mo(321)", "rev-vdW-DF2": -0.49, "r²SCAN+rVV10": -0.63, "optB88-vdW": -0.54, "RPBE": -0.07}, {"member": "Mo₃Si(110)", "rev-vdW-DF2": -0.3, "r²SCAN+rVV10": -0.4, "optB88-vdW": -0.35, "RPBE": 0.13}, {"member": "Mo₅Si₃(110)", "rev-vdW-DF2": -0.21, "r²SCAN+rVV10": -0.27, "optB88-vdW": -0.27, "RPBE": 0.14}, {"member": "NbSi₂(10-12)", "rev-vdW-DF2": -0.22, "r²SCAN+rVV10": -0.29, "optB88-vdW": -0.26, "RPBE": 0.16}, {"member": "NiAl(100)", "rev-vdW-DF2": -0.4, "r²SCAN+rVV10": -0.52, "optB88-vdW": -0.44, "RPBE": -0.01}, {"member": "NiAl(110)", "rev-vdW-DF2": -0.25, "r²SCAN+rVV10": -0.3, "optB88-vdW": -0.3, "RPBE": 0.1}, {"member": "NiSi(010)", "rev-vdW-DF2": -0.2, "r²SCAN+rVV10": -0.28, "optB88-vdW": -0.25, "RPBE": 0.11}, {"member": "NiSi(111)", "rev-vdW-DF2": -0.24, "r²SCAN+rVV10": -0.28, "optB88-vdW": -0.29, "RPBE": 0.08}, {"member": "NiSi₂(111)", "rev-vdW-DF2": -0.17, "r²SCAN+rVV10": -0.18, "optB88-vdW": -0.21, "RPBE": 0.06}, {"member": "Ni₂Al₃(10-11)", "rev-vdW-DF2": -0.36, "r²SCAN+rVV10": -0.45, "optB88-vdW": -0.4, "RPBE": -0.01}, {"member": "Pt(111)", "rev-vdW-DF2": -0.22, "r²SCAN+rVV10": -0.32, "optB88-vdW": -0.27, "RPBE": 0.13}, {"member": "PtSi(011)", "rev-vdW-DF2": -0.21, "r²SCAN+rVV10": -0.24, "optB88-vdW": -0.26, "RPBE": 0.08}, {"member": "Rh(100)", "rev-vdW-DF2": -0.24, "r²SCAN+rVV10": -0.36, "optB88-vdW": -0.3, "RPBE": 0.12}, {"member": "Rh(111)", "rev-vdW-DF2": -0.24, "r²SCAN+rVV10": -0.36, "optB88-vdW": -0.3, "RPBE": 0.14}, {"member": "Rh(211)", "rev-vdW-DF2": -0.35, "r²SCAN+rVV10": -0.49, "optB88-vdW": -0.4, "RPBE": 0.06}, {"member": "RhAl(110)", "rev-vdW-DF2": -0.25, "r²SCAN+rVV10": -0.3, "optB88-vdW": -0.3, "RPBE": 0.12}, {"member": "Ru(0001)", "rev-vdW-DF2": -0.28, "r²SCAN+rVV10": -0.42, "optB88-vdW": -0.33, "RPBE": 0.15}, {"member": "RuAl(100)", "rev-vdW-DF2": -0.3, "r²SCAN+rVV10": -0.37, "optB88-vdW": -0.34, "RPBE": 0.04}, {"member": "RuAl(110)", "rev-vdW-DF2": -0.27, "r²SCAN+rVV10": -0.38, "optB88-vdW": -0.32, "RPBE": 0.1}, {"member": "TaSi₂(10-12)", "rev-vdW-DF2": -0.21, "r²SCAN+rVV10": -0.23, "optB88-vdW": -0.26, "RPBE": 0.06}, {"member": "TiN(100)", "rev-vdW-DF2": -0.38, "r²SCAN+rVV10": -0.49, "optB88-vdW": -0.45, "RPBE": 0.06}, {"member": "Ti₅Si₃(0001)", "note": "It has no spin in r²SCAN+rVV10, which would make the slab a stronger magnet. Its energy includes rev-vdW-DF2's change with spin less the clean slab's, of -0.01 eV. It had the program's warning on its electronic state: unconfirmed state.", "rev-vdW-DF2": -0.58, "r²SCAN+rVV10": -0.69, "optB88-vdW": -0.62, "RPBE": -0.13}, {"member": "W(110)", "rev-vdW-DF2": -0.34, "r²SCAN+rVV10": -0.47, "optB88-vdW": -0.38, "RPBE": 0.09}, {"member": "ZrSi₂(021)", "rev-vdW-DF2": -0.3, "r²SCAN+rVV10": -0.37, "optB88-vdW": -0.35, "RPBE": 0.13}, {"member": "hexagonal MoSi₂(10-11)", "rev-vdW-DF2": -0.24, "r²SCAN+rVV10": -0.26, "optB88-vdW": -0.28, "RPBE": 0.08}, {"member": "tetragonal MoSi₂(110)", "rev-vdW-DF2": -0.42, "r²SCAN+rVV10": -0.51, "optB88-vdW": -0.46, "RPBE": 0.04}, {"member": "tetragonal MoSi₂(112)", "rev-vdW-DF2": -0.22, "r²SCAN+rVV10": -0.25, "optB88-vdW": -0.26, "RPBE": 0.07}, {"member": "tetragonal WSi₂(112)", "rev-vdW-DF2": -0.22, "r²SCAN+rVV10": -0.23, "optB88-vdW": -0.26, "RPBE": 0.06}, {"member": "β-Mo₂N(001)", "rev-vdW-DF2": -0.48, "r²SCAN+rVV10": -0.61, "optB88-vdW": -0.54, "RPBE": 0.03}, {"member": "γ-TiAl(110)", "rev-vdW-DF2": -0.27, "r²SCAN+rVV10": -0.33, "optB88-vdW": -0.31, "RPBE": 0.04}, {"member": "δ-Ni₂Si(100)", "rev-vdW-DF2": -0.37, "r²SCAN+rVV10": -0.5, "optB88-vdW": -0.42, "RPBE": -0.01}, {"member": "ε-TaN(10-11)", "rev-vdW-DF2": -0.83, "r²SCAN+rVV10": -1.0, "optB88-vdW": -0.9, "RPBE": -0.3}, {"member": "η₂-CuAl(001)", "rev-vdW-DF2": -0.38, "r²SCAN+rVV10": -0.47, "optB88-vdW": -0.43, "RPBE": 0.02}, {"member": "θ-CuAl₂(001)", "rev-vdW-DF2": -0.24, "r²SCAN+rVV10": -0.29, "optB88-vdW": -0.27, "RPBE": 0.09}, {"member": "θ-CuAl₂(101)", "rev-vdW-DF2": -0.21, "r²SCAN+rVV10": -0.23, "optB88-vdW": -0.26, "RPBE": 0.06}], "agreement": {"margin": 0.05, "all methods but RPBE": {"on_each_member's_sign": {"agree": 58, "disagree": 0}, "on_each_pair's_order": {"agree": 998, "disagree": 0, "too_close_to_tell": 655}}, "all methods": {"on_each_member's_sign": {"agree": 5, "disagree": 41, "too_close_to_tell": 12}, "on_each_pair's_order": {"agree": 583, "disagree": 123, "too_close_to_tell": 947}}, "r²SCAN+rVV10 against rev-vdW-DF2": {"on_each_member's_sign": {"agree": 58, "disagree": 0}, "on_each_pair's_order": {"agree": 1023, "disagree": 0, "too_close_to_tell": 630}, "mean_difference": -0.0831, "mean_absolute_difference_as_percent_of_the_mean_size": 26.6, "mean_absolute_difference_in_changes_between_members_as_percent_of_their_mean_size": 37.2}, "optB88-vdW against rev-vdW-DF2": {"on_each_member's_sign": {"agree": 58, "disagree": 0}, "on_each_pair's_order": {"agree": 1032, "disagree": 0, "too_close_to_tell": 621}, "mean_difference": -0.0472, "mean_absolute_difference_as_percent_of_the_mean_size": 15.1, "mean_absolute_difference_in_changes_between_members_as_percent_of_their_mean_size": 7.2}, "RPBE against rev-vdW-DF2": {"on_each_member's_sign": {"agree": 5, "disagree": 41, "too_close_to_tell": 12}, "on_each_pair's_order": {"agree": 618, "disagree": 35, "too_close_to_tell": 1000}, "mean_difference": 0.366, "mean_absolute_difference_as_percent_of_the_mean_size": 117.4, "mean_absolute_difference_in_changes_between_members_as_percent_of_their_mean_size": 57.4}}}]}